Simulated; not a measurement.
{"formula": "Cs3Ag2HP4O14", "space_group": "P-1", "property": "Bader charges", "method": {"name": "r²SCAN, with Bader's analysis of the density", "program": "our DFT code", "known_error": "In our tests on over 100 crystals, our DFT code's and VASP's mean charges of an element differed by 0.01 e in the median, and by about 0.3 e at most, in perchlorates, where our DFT code's match a calculation with all the electrons."}, "notes": ["Sites are numbered by element in the order of the structure's list, and are given only where an element's atoms differ by 0.05 e or more.", "A Bader charge is not an oxidation state: in a salt it's usually smaller, and in an alloy it also counts how the atoms share the space.", "Our own script averages the atoms' charges, and gives any maximum of the density on a bond between two like atoms of a non-metal or metalloid to those atoms.", "The remaining notes are on the crystal's structure and ground state.", "r²SCAN can choose the wrong magnetic order, or give one to a crystal that really has none."], "caution": "The crystal's structure or ground state is in some doubt; see the notes after the results.", "structure": {"cell": {"a": 5.6, "b": 6.157, "c": 13.532, "alpha": 94.75, "beta": 99.8, "gamma": 115.43}, "sites": [["Cs", "1a", 0, 0, 0], ["Cs", "2i", 0.2048, 0.8458, 0.5773], ["Ag", "2i", 0.0125, 0.7343, 0.2715], ["H", "1e", 0.5, 0.5, 0], ["P", "2i", 0.4151, 0.4759, 0.3289], ["P", "2i", 0.442, 0.6899, 0.1476], ["O", "2i", 0.2537, 0.1477, 0.8129], ["O", "2i", 0.281, 0.6298, 0.3664], ["O", "2i", 0.2978, 0.2215, 0.3505], ["O", "2i", 0.2736, 0.3815, 0.632], ["O", "2i", 0.2793, 0.8243, 0.1699], ["O", "2i", 0.357, 0.4561, 0.2049], ["O", "2i", 0.366, 0.5814, 0.0345]], "relaxed_in": "r²SCAN", "starting_structure": "a calculated one from the Open Quantum Materials Database"}, "values": {"mean_charges_e": {"Cs": 0.91, "Ag": 1.11, "H": 0.67, "P": 3.84, "O": -1.5}, "charges_of_unlike_sites_e": {"O1": -1.44, "O2": -1.46, "O3": -1.55, "O4": -1.46, "O5": -1.45, "O6": -1.61, "O7": -1.52}, "mean_basin_volumes_Å3": {"Cs": 34.5, "Ag": 18.1, "H": 1.1, "P": 3.0, "O": 16.9}}, "ground_state": {"method": "r²SCAN", "program": "our DFT code", "energy_above_hull_meV_per_atom": 7, "magnetic_order": "antiferromagnetic"}, "notes_on_the_results": {"notes": ["The basins leave out 5% of the cell, where the density is under 0.001 electrons per bohr³.", "The remaining notes are on the crystal's structure and ground state.", "Without a U, the gap in r²SCAN of a compound with moments on an open d shell can be several times too narrow."]}, "run_times": {"this_property": ["Our DFT code, r²SCAN single point with Bader charges (48 atoms, 64 k-points, spin-polarised): 4.4 min on 16 vCPUs (Intel Xeon)."]}}